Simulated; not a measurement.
{"formula": "Ba2PtIn6", "space_group": "P-3m1", "property": "optical response and colour of a metal", "method": {"name": "r²SCAN", "program": "dft", "known_error": "In our tests on 21 metals, its reflectance near 633 nm missed the measured one by 4 percentage points in the median, but by 19 to 28 in copper, TiN and AuAl₂, and in an earlier test by 38 in VN."}, "notes": ["The spectrum is that of independent particles, without local fields or spin–orbit coupling. The free electrons' damping isn't calculated, but taken as 0.1 eV. The transitions between bands are smeared by 0.1 eV, and their lifetimes, which would smooth peaks and dips, are left out.", "A reflectance is a flat surface's at normal incidence, and the colour is that of its mirror reflection in daylight. They and ε are means over polarisations. The film is free-standing and has that mean ε, and the sunlight is AM1.5G. The sphere is far smaller than the wavelength, and a value for a range is a mean over photon energy.", "The lowest plasmon is taken as the first energy at which ε₁ rises through zero with an ε₂ under 2, or under 5 if that zero is sharp. The strongest peak of energy loss can lie far higher. Over 8 eV ε₁ often grazes zero, so the plasmon can be many eV wide, and another zero could have counted. Its energy hasn't been tested against measurement."], "structure": {"cell": {"a": 6.986, "c": 6.064}, "sites": [["Ba", "2d", "1/3", "2/3", 0.2026], ["Pt", "1a", 0, 0, 0], ["In", "6i", 0.1659, 0.8341, 0.6939]], "relaxed_in": "r²SCAN", "starting_structure": "a calculated one from the Alexandria database"}, "values": {"unscreened_plasma_energy_of_free_electrons_eV": 3.51, "polarisation_of_plasmon_and_onset": "none, as they are those of the mean ε", "lowest_plasmon_eV": 10.53, "interband_onset_eV": null, "reflectance_percent": {"450 nm": 56, "550 nm": 64, "633 nm": 63, "650 nm": 63}, "permittivity_at_633_nm": {"ε1": -8.4, "ε2": 19}, "interband_ε2": {"0.5 eV": 95, "0.75 eV": 56, "1 eV": 49, "1.25 eV": 29, "1.5 eV": 27, "2 eV": 19, "3 eV": 10, "5 eV": 4.8}, "plasmonic_quality_−ε1/ε2_at_633_nm": 0.44, "colour_CIELAB": {"L*": 83, "a*": -2, "b*": 6, "C*": 6}, "sunlight_absorbed_by_an_opaque_piece_percent": 34, "daylight_through_a_10_nm_film_percent": 26, "width_of_hyperbolic_range_eV": 0.0, "absorption_of_a_small_sphere_in_water_um2_per_um3": {"400 to 700 nm": 19, "700 to 1350 nm": 4.5}, "mean_interband_ε2_from_800_to_2500_nm": 46}, "ground_state": {"method": "r²SCAN", "program": "dft", "energy_above_hull_meV_per_atom": 92, "magnetic_order": "none"}, "notes_on_the_results": {"notes": ["With the transitions between bands, the lowest plasmon lies at 10.53 eV, where the mean ε₁ rises through zero and ε₂, with the free electrons' part, is 0.58.", "The mean ε₂ of the transitions between bands is already over 1 at 0.3 eV, the lowest energy that is looked at, so no onset is given. A clear window, in which it stays under 1 just above the plasmon, is looked for only where the plasmon lies under 5 eV.", "At 633 nm, depending on the polarisation, it reflects 64% across c and 61% along c, a contrast of 2 points by the unrounded values.", "The absorption of a small sphere of it in water has no strong, clear peak between 0.5 and 5 eV, but rises to 111 μm² per μm³ by 5 eV. The sphere's plasmon needs ε₁ near −3.5 and a small ε₂.", "From 0.70 eV to 0.79 eV, ε₁ is negative for one polarisation and positive for another. But to count as hyperbolic it has to be larger in size than ε₂ in both, and no such range is 0.05 eV wide. Within that stretch it comes nearest at 0.76 eV, where ε is −28 + 59i across c and 1.4 + 56i along c."]}, "run_times": {"this_property": ["r²SCAN single point with independent-particle optics (9 atoms, 336 k-points, 144 bands, k·p interpolation between the k-points): 90 s on 4 vCPUs (AMD EPYC)."]}}